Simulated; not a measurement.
{"formula": "Mo2Pt9Zn", "space_group": "P4/mmm", "property": "electric field gradients and quadrupole couplings", "method": {"name": "r²SCAN", "program": "dft", "known_error": "These runs use the DFT code's usual PAW data, as the ground state did."}, "notes": ["The gradients are for atoms at rest. Vzz is the tensor's principal value of largest size. A coupling is the size of eQVzz/h, for the isotope's tabulated quadrupole moment Q (Stone, IAEA, INDC(NDS)-0833, 2021). A site's number counts its element's sites in the structure's order.", "Spin–orbit coupling is left out, which can move the gradients at and beside Pt. In our tests it moved some heavy elements' by next to nothing, and Bi's in Bi₂Se₃ by over half.", "The gradients are those of the magnetic state, whose order, uneven filling of the orbitals or slight distortion can give a site a gradient or an asymmetry that the structure's symmetry forbids. Where it makes a site's atoms differ, the largest is given. An NQR line leaves out the hyperfine field of that order, which would split it.", "The remaining notes are on the crystal's structure and ground state.", "r²SCAN can give a metal moments that are too large, or that the real one lacks, and can choose the wrong order."], "caution": "Some of these results are doubtful; see the notes after them.", "values": {"sites": {"Mo": {"Vzz_1e21_V_per_m2": -0.9, "asymmetry": 0.0, "isotope": "95Mo", "quadrupole_coupling_size_MHz": 0.477, "highest_NQR_line_MHz": 0.143}, "Pt1": {"Vzz_1e21_V_per_m2": -7.81, "asymmetry": 0.0, "Vzz_axis": "along c"}, "Pt2": {"Vzz_1e21_V_per_m2": -2.94, "asymmetry": 0.49, "Vzz_axis": "at right angles to c"}, "Pt3": {"Vzz_1e21_V_per_m2": -3.37, "asymmetry": 0.0, "Vzz_axis": "along c"}, "Pt4": {"Vzz_1e21_V_per_m2": -8.33, "asymmetry": 0.01, "Vzz_axis": "at right angles to c"}, "Zn": {"Vzz_1e21_V_per_m2": 0.84, "asymmetry": 0.0, "isotope": "67Zn", "quadrupole_coupling_size_MHz": 2.46, "highest_NQR_line_MHz": 0.739}}}, "structure": {"cell": {"a": 3.927, "c": 11.794}, "sites": [["Mo", "2g", 0, 0, 0.327], ["Pt", "1c", 0.5, 0.5, 0], ["Pt", "2e", 0, 0.5, 0.5], ["Pt", "2h", 0.5, 0.5, 0.3341], ["Pt", "4i", 0, 0.5, 0.1683], ["Zn", "1a", 0, 0, 0]], "relaxed_in": "r²SCAN", "starting_structure": "a calculated one from the Alexandria database"}, "ground_state": {"method": "r²SCAN", "program": "dft", "energy_above_hull_meV_per_atom": 58, "magnetic_order": "ferromagnetic", "kind_of_order_is_decided_in_this_method": false}, "notes_on_the_results": {"notes": ["By Löwdin's projections in the DFT code, Pt1's d orbitals hold 9.12 electrons, and dxy + dx²−y² − (dxz + dyz)/2 − dz² is +0.11, with z along the axis of Vzz; Pt3's d orbitals hold 8.91 electrons, and dxy + dx²−y² − (dxz + dyz)/2 − dz² is −0.05, with z along the axis of Vzz; Pt4's d orbitals hold 8.98 electrons, and dxy + dx²−y² − (dxz + dyz)/2 − dz² is +0.01, with z along the axis of Vzz. These counts move charge from anions to cations, so they compare only between sites with like neighbours, and to about 0.03 electron. A positive imbalance makes Vzz more positive, but uneven p orbitals, which aren't counted, often outweigh it.", "The gradient at Pt1, Pt2, Pt3 and Pt4 is what is left of large parts that cancel.", "At Mo and Zn, a coarser mesh of k-points may change the gradient by up to a quarter, or by 0.04 × 10²¹ V/m² where it is small.", "We haven't compared a gradient at Pt1, Pt2, Pt3 and Pt4 with measurement, so the known error doesn't cover it.", "The remaining notes are on the crystal's structure and ground state.", "The magnetic order is undecided, since the lowest states are too close to rank with confidence."]}, "run_times": {"this_property": ["r²SCAN single point with electric field gradients (12 atoms, 1,014 k-points, spin-polarised): 33 s on 16 vCPUs (Intel Xeon).", "r²SCAN single point with electric field gradients on a coarser k-mesh as a check (12 atoms, 486 k-points, spin-polarised): 3.4 min on 4 vCPUs (Intel Xeon).", "r²SCAN single point (12 atoms, 648 k-points, spin-polarised): 50 s on 16 vCPUs (Intel Xeon).", "Together these used 36 vCPU-minutes."]}}